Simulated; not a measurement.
{"formula": "Ba3Ta2O8", "space_group": "R-3m", "property": "Bader charges", "method": {"name": "r²SCAN, with Bader's analysis of the density", "program": "our DFT code", "known_error": "In our tests on over 100 crystals, our DFT code's and VASP's mean charges of an element differed by 0.01 e in the median, and by about 0.3 e at most, in perchlorates, where our DFT code's match a calculation with all the electrons."}, "notes": ["A Bader charge is not an oxidation state: in a salt it's usually smaller, and in an alloy it also counts how the atoms share the space.", "Our own script averages the atoms' charges, and gives any maximum of the density on a bond between two like atoms of a non-metal or metalloid to those atoms.", "The values leave out spin–orbit coupling.", "The remaining notes are on the crystal's structure and ground state.", "In a wide-gap oxide of Ti, V, Nb, Ta, Mo or W, the gap in r²SCAN is typically 0 to 15% below the measured edge of absorption, by our tests."], "values": {"mean_charges_e": {"Ba": 1.64, "Ta": 2.75, "O": -1.3}, "mean_basin_volumes_Å3": {"Ba": 23.9, "Ta": 11.6, "O": 16.6}}, "structure": {"cell": {"a": 6.073, "c": 21.344}, "sites": [["Ba", "3a", 0, 0, 0], ["Ba", "6c", 0, 0, 0.199], ["Ta", "6c", 0, 0, 0.4055], ["O", "6c", 0, 0, 0.3193], ["O", "18h", 0.1662, 0.8338, 0.5656]], "relaxed_in": "r²SCAN", "starting_structure": "a calculated one, made by putting other elements into a structure from the Materials Project or the Crystallography Open Database and relaxing it with the learned potential PET-OMat"}, "ground_state": {"method": "r²SCAN", "program": "our DFT code", "energy_above_hull_meV_per_atom": 51, "magnetic_order": "none"}, "run_times": {"this_property": ["Our DFT code, r²SCAN single point with Bader charges (13 atoms, 196 k-points): 13 s on 4 vCPUs (AMD EPYC)."]}}